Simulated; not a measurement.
{"formula": "MnPtAuZn", "space_group": "I-4m2", "property": "relaxed structure and formation energy", "method": {"name": "r²SCAN", "program": "dft", "known_error": "On magnetic metals in our tests, it missed measured formation enthalpies by 0.08 eV per atom and volumes by 2% on average. Its competing phases and elements may have used any of our builds. Put on one zero, their energies agreed within 0.13 meV per atom in nine of ten, but about one magnetic run in fifty ended in another state."}, "notes": ["A learned potential took the relaxation's first steps, and DFT finished it. No distortion of lower symmetry was looked for, except any that an order of spins or orbitals brings, so the crystal may be unstable against one.", "The values with spin–orbit coupling rest on a further run, with no atom moved and the spins started along c. All the others leave it out.", "The hull is built from a list of measured and predicted phases of these elements, in the same method. Most of those were relaxed by a learned potential and then loosely by DFT, which in a few left the potential's cell as it was.", "In our tests the cohesive energies of 22 transition metals missed by 0.4 eV per atom on average, and a compound carries its elements' errors in proportion.", "The states at the Fermi level are averaged over about 0.1 eV.", "Our list of phases has no other structure of this formula, so none was compared.", "r²SCAN can give a metal moments that are too large, or that the real one lacks, and can choose the wrong order."], "values": {"formation_energy_eV_per_atom": -0.451, "energy_above_hull_meV_per_atom": 46, "cohesive_energy_eV_per_atom": 3.9, "band_gap_eV": 0.0, "states_at_fermi_level_per_eV_per_atom": 0.24, "unenhanced_sommerfeld_coefficient_mJ_per_K2_per_mol_of_atoms": 0.57, "density_g_per_cm3": 13.93, "volume_Å3_per_atom": 15.26, "magnetic_order": "antiferromagnetic", "kind_of_order_is_decided_in_this_method": true, "net_moment_μB_per_formula_unit": 0.0, "formation_energy_with_spin_orbit_eV_per_atom": -0.444, "band_gap_with_spin_orbit_eV": 0.0, "states_at_fermi_level_with_spin_orbit_per_eV_per_atom": 0.24, "dimensions_of_bonding": 3, "is_polar": false, "nearest_neighbours_Å": {"Mn–Au": 2.72, "Mn–Pt": 2.72, "Pt–Zn": 2.72}, "neighbours": {"Mn": "4 Pt at 2.72 Å, 4 Au at 2.72 Å and 2 Zn at 2.83 Å", "Pt": "4 Mn at 2.72 Å, 4 Zn at 2.72 Å and 2 Au at 2.83 Å", "Au": "4 Mn at 2.72 Å, 4 Zn at 2.72 Å and 2 Pt at 2.83 Å", "Zn": "4 Pt at 2.72 Å, 4 Au at 2.72 Å and 2 Mn at 2.83 Å"}, "lowest_mixture_of_other_formulas": [{"formula": "Mn2Au3", "space_group": "I4/mmm", "share_of_atoms": 0.417, "formation_energy_eV_per_atom": -0.326, "structure_is_from": "Alexandria"}, {"formula": "Pt7Zn12", "space_group": "Pbam", "share_of_atoms": 0.317, "formation_energy_eV_per_atom": -0.542, "structure_is_from": "the Materials Project"}, {"formula": "MnPt2Zn", "space_group": "I4/mmm", "share_of_atoms": 0.2, "formation_energy_eV_per_atom": -0.699, "structure_is_from": "the Materials Project"}, {"formula": "MnPt", "space_group": "P4/mmm", "share_of_atoms": 0.067, "formation_energy_eV_per_atom": -0.76, "structure_is_from": "the Materials Project"}], "energy_above_that_mixture_meV_per_atom": 46}, "structure": {"cell": {"a": 4.644, "c": 5.663}, "sites": [["Mn", "2a", 0, 0, 0], ["Pt", "2c", 0, 0.5, 0.25], ["Au", "2d", 0, 0.5, 0.75], ["Zn", "2b", 0, 0, 0.5]], "relaxed_in": "r²SCAN", "before_relaxation": {"source": "a calculated one from the Alexandria database", "space_group": "F-43m", "cell": {"a": 6.283}, "sites": [["Mn", "4a", 0, 0, 0], ["Pt", "4c", 0.25, 0.25, 0.25], ["Au", "4d", 0.75, 0.75, 0.75], ["Zn", "4b", 0.5, 0.5, 0.5]]}}, "notes_on_the_results": {"notes": ["The crystal's relaxation began in space group F-43m with 4 atoms in the primitive cell, and didn't keep that symmetry.", "The formation energy is relative to antiferromagnetic δ-Mn (lower in r²SCAN than its usual form), fcc Pt, fcc Au and hcp Zn."]}, "run_times": {"relaxation_and_ground_state": ["The learned potential PET-OMat, first guess at the structure, which DFT may not use (4 atoms): 8 s on 4 vCPUs (AMD EPYC).", "r²SCAN single point, 5 runs (spin-polarised): from 4 s (4 atoms, 5×5×5 k-mesh) to 22 s (8 atoms, 512 k-points, light settings) on 4 vCPUs, summing to 62 s.", "r²SCAN single point, 5 runs (spin-polarised): from 8 s (16 atoms, 256 k-points, light settings) to 44 s (8 atoms, 1,728 k-points) on 16 vCPUs, summing to 2.0 min.", "r²SCAN relaxation (4 atoms, 9×9×9 k-mesh, spin-polarised, 4 steps): 11 s on 4 vCPUs (AMD EPYC).", "r²SCAN relaxation, 5 runs (spin-polarised): from 6 s (4 atoms, 15×15×15 k-mesh, 4 steps) to 1.7 min (16 atoms, 864 k-points, 12 steps) on 16 vCPUs, summing to 3.1 min.", "r²SCAN single point with band energies (16 atoms, 864 k-points, bands at 90 k-points, spin-polarised): 33 s on 16 vCPUs (AMD EPYC).", "r²SCAN single point with density of states (16 atoms, 75 k-points, 600-point k-mesh for the density of states, spin-polarised): 12 s on 16 vCPUs (AMD EPYC).", "r²SCAN+SOC single point with density of states (16 atoms, 75 k-points, 600-point k-mesh for the density of states): 40 s on 16 vCPUs (Intel Xeon).", "Together these used 1.8 vCPU-hours."]}}